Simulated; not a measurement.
{"material": "amorphous SiO₂/largely crystalline HfO₂ with an oxide layer of 75% Ce and 25% Dy", "family": "dipole layers between amorphous silica and largely crystalline hafnia", "design": {"dopant": "Ce", "codopant": "Dy", "share": 25}, "added_cations_1e14_per_cm2": {"Ce": 5.44, "Dy": 1.81}, "method": "Learned potentials made this structure. NEP89 quenched the two films, and PET-MAD relaxed them, and then, with every mass set to 25 u, melted the middle of the stack at 5000 K, held it at 3200 K for 4.5 ps, cooled it to 1400 K in 9 ps and then to 100 K, and relaxed it. r²SCAN in our DFT code at 500 eV (PAW, Γ point, dipole correction) then relaxed it for up to 12 steps, towards 0.12 eV/Å. Atoms tagged 0 stayed where the potentials put them, and those tagged 2 moved as one body. The undoped stacks' and crystalline oxides' values were calculated beforehand in our DFT code, with the same PAW files. A threshold shift is the vacuum step of a blank, which is the same stack with a layer of HfO₂, less this stack's. The learned potential is poor for open 4f shells, so it melted Y in place of Dy, and only the DFT relaxation tells the two apart. There Dy is trivalent, with its 4f electrons held in the core, so their levels are left out of the gap.", "check_against_measurements": "This method missed its check: for six elements, differences between mean shifts were 0.32 V off, where 0.25 was allowed and predicting no change gives 0.44. That supports a large change's direction, and not its size. The other quantities are unchecked. No measured shift was compared for Ce. Measured with Dy alone, in other stacks: about −0.25 V from a 1 nm cap, of which an unknown share reached the interface (Van Elshocht et al., Journal of Vacuum Science and Technology B 27, 209, 2009).", "limits": "There is no silicon channel, gate metal or fixed charge, and the layer was put at the interface by hand. The potentials have no explicit long-range electrostatics. PET-MAD's energies favour large dipoles more than r²SCAN's do, so it probably exaggerates differences between layers. The slab's free faces can set its gap. The melt's height is fixed by an assumed volume for each oxide, which the added thickness mostly repeats.", "note": "This is one small glass. Its step scatters from glass to glass by 0.6 to 1.2 V, depending on the layer, so only the mean of many is a prediction. A state's shares are as our DFT code divides it among the atoms, and another division would give other shares.", "caution": "Some of these results are doubtful; see the notes after them.", "zero_of_the_shifts": "The blank only adds HfO₂ to HfO₂, which should shift nothing, yet its vacuum step lies 0.26 ± 0.05 V from that of the stack with no layer, for an unknown cause. So the zero of these shifts is unsure by about that much, and those from the blank were mostly more negative than the measured ones.", "threshold_shift_of_all_cells_V": {"mean": -0.391, "standard_error": 0.057, "cells": 126, "mean_from_the_stack_with_no_layer": -0.13}, "r2SCAN": {"vacuum_step_hafnia_less_silica_eV": -1.835, "slab_gap_eV": 1.222, "highest_filled_state_shares": {"O": 0.94, "Si": 0.04, "Hf": 0.0, "Ce": 0.01, "Dy": 0.0}, "lowest_empty_state_shares": {"O": 0.03, "Si": 0.0, "Hf": 0.0, "Ce": 0.97, "Dy": 0.0}, "threshold_shift_V": 0.885, "largest_force_left_eV_per_angstrom": 0.691, "dopants": {"Ce": {"effective_coordination_number": 3.92, "oxygen_bond_angstrom": 2.154, "share_of_its_oxygens_on_Si": 0.73, "share_of_its_oxygens_on_Hf": 0.05}, "Dy": {"effective_coordination_number": 4.67, "oxygen_bond_angstrom": 2.201, "share_of_its_oxygens_on_Si": 0.7, "share_of_its_oxygens_on_Hf": 0.2}}, "Si_O_Si_bridges": 36, "oxygens_on_one_Si": 25, "O_O_bonds": 0}, "structure_from_the_learned_potentials": {"cell_angstrom": [10.5, 10.5, 29.0], "elements": "O O O O Si O O Si O O O Si O O Si O O Si O O O O O O O O O O Si O Si O Si O O Si O Si O O O O Si O Si O O Si O O Si Si Si O O Si O O O O O Si Si O Si Si O Si Si Si O O O O O O O O O O Hf Hf Hf Hf Hf O Hf O O Hf Hf O O O O O O O O Hf O O O Hf Hf O Hf O O Hf Hf O Hf O O Hf O O O O O O Hf O O Hf Hf Hf O O Hf Hf Hf O Hf O O O O O O O O O O O Ce O O O Ce Ce O O O Ce O O Ce O Dy O O Dy O O Ce", "tags": "01000010101100001000110010110110011101110110101010101000111111100011011021212121222121112212122222112212122111122221211112211211211122221111122111111111111111111111111", "positions_angstrom": [[1.927, 1.31, 7.491], [0.538, 2.666, 16.377], [3.949, 4.829, 5.719], [0.362, 1.265, 5.37], [1.901, 1.433, 5.858], [4.692, 8.739, 5.235], [4.283, 7.196, 11.465], [2.369, 4.428, 5.849], [2.323, 10.418, 15.821], [0.579, 6.617, 7.293], [0.189, 7.729, 9.52], [4.552, 6.469, 10.025], [9.398, 4.539, 7.07], [5.057, 4.369, 7.92], [8.849, 8.543, 5.915], [2.846, 0.21, 5.343], [4.172, 6.242, 17.63], [0.757, 1.27, 8.607], [10.086, 7.746, 5.194], [2.122, 8.178, 5.714], [6.574, 0.971, 17.428], [6.498, 6.43, 12.973], [7.41, 8.107, 5.282], [7.438, 3.297, 8.296], [5.844, 5.449, 10.003], [5.612, 6.641, 6.529], [0.991, 6.399, 11.715], [9.001, 6.442, 11.065], [5.364, 5.053, 6.489], [8.862, 8.299, 13.156], [4.616, 1.204, 10.265], [6.166, 9.104, 7.353], [8.04, 3.655, 6.819], [1.282, 6.427, 14.343], [0.269, 5.124, 9.431], [9.733, 8.912, 8.948], [9.86, 1.13, 7.802], [9.39, 1.888, 13.85], [5.004, 2.702, 9.695], [0.782, 2.413, 9.696], [2.357, 2.89, 5.296], [7.554, 9.748, 15.026], [5.548, 5.305, 13.605], [6.804, 4.389, 6.008], [9.016, 9.337, 14.389], [1.598, 4.3, 7.305], [2.996, 1.226, 10.093], [5.981, 8.136, 6.046], [4.798, 1.096, 11.856], [1.528, 5.65, 5.095], [3.604, 0.83, 15.423], [9.491, 1.085, 6.215], [6.202, 3.875, 9.323], [8.904, 10.156, 5.764], [3.611, 9.394, 7.541], [0.962, 7.053, 5.776], [3.204, 5.677, 9.634], [8.465, 9.088, 9.934], [6.211, 3.835, 13.257], [0.445, 10.129, 9.122], [3.935, 5.337, 13.345], [9.437, 2.736, 16.764], [7.558, 3.567, 12.288], [8.875, 8.168, 7.489], [4.966, 9.235, 8.432], [0.256, 5.11, 7.808], [4.984, 7.81, 9.198], [10.493, 6.441, 10.438], [3.306, 9.262, 5.942], [4.705, 6.722, 16.175], [5.247, 10.484, 9.408], [8.444, 2.309, 5.995], [2.511, 6.502, 23.843], [0.763, 6.542, 17.632], [2.506, 1.253, 23.846], [7.637, 9.256, 18.267], [6.008, 8.942, 23.902], [9.44, 10.436, 20.236], [4.256, 1.292, 21.892], [7.025, 2.542, 19.427], [9.509, 5.131, 22.372], [4.259, 2.546, 23.476], [0.76, 7.794, 23.474], [5.368, 2.548, 17.903], [7.757, 7.795, 23.473], [1.72, 2.132, 19.033], [7.407, 5.752, 16.56], [9.552, 5.028, 20.192], [7.758, 1.295, 21.891], [0.759, 2.544, 23.474], [3.258, 2.299, 20.172], [2.509, 8.943, 23.905], [3.615, 7.529, 15.319], [0.76, 4.016, 22.086], [0.755, 1.294, 21.89], [2.509, 3.694, 23.903], [9.507, 6.499, 23.844], [7.756, 6.545, 21.889], [2.495, 3.259, 11.832], [0.721, 9.418, 19.772], [6.007, 6.501, 23.844], [9.509, 3.69, 23.897], [2.568, 10.38, 20.303], [2.511, 10.381, 22.377], [0.694, 6.304, 19.625], [6.008, 1.252, 23.846], [6.008, 5.131, 22.373], [8.881, 4.109, 17.459], [8.766, 2.43, 15.289], [7.887, 0.734, 19.154], [4.333, 5.871, 19.569], [7.758, 9.268, 22.086], [6.009, 10.381, 22.376], [9.509, 8.939, 23.897], [6.009, 3.693, 23.9], [7.802, 4.404, 19.322], [4.256, 6.542, 21.887], [7.762, 6.398, 18.513], [6.158, 7.512, 16.47], [9.791, 7.855, 19.862], [2.951, 4.292, 15.865], [4.258, 4.016, 22.086], [4.258, 7.793, 23.474], [2.043, 7.888, 19.632], [3.668, 1.801, 16.77], [7.759, 2.546, 23.474], [7.597, 7.942, 19.772], [6.278, 9.61, 16.651], [4.259, 9.266, 22.087], [2.453, 5.27, 20.231], [1.554, 1.248, 17.309], [4.413, 9.529, 19.586], [9.51, 10.381, 22.374], [0.762, 9.267, 22.087], [2.509, 5.131, 22.374], [7.758, 4.017, 22.085], [6.103, 5.135, 20.265], [7.14, 3.491, 10.746], [6.393, 4.225, 17.536], [5.473, 7.7, 19.755], [3.227, 1.774, 14.157], [9.509, 1.249, 23.846], [0.758, 6.542, 21.889], [4.211, 3.712, 19.15], [8.025, 2.005, 12.841], [4.471, 1.168, 19.201], [7.3, 7.876, 11.376], [8.742, 5.987, 15.3], [5.563, 5.511, 15.31], [9.266, 1.537, 17.864], [2.139, 3.994, 14.282], [2.752, 7.351, 12.902], [8.832, 4.362, 12.778], [4.545, 9.392, 17.68], [9.6, 0.266, 13.856], [1.375, 7.963, 16.288], [2.315, 9.576, 12.664], [6.424, 9.409, 12.216], [2.141, 1.056, 12.233], [6.249, 10.15, 20.255], [9.66, 6.227, 13.37], [0.347, 2.43, 13.424], [10.097, 8.705, 15.43], [6.254, 0.62, 13.352], [0.852, 9.948, 17.898], [5.036, 0.105, 15.171], [2.629, 3.63, 9.773]]}, "structure_after_r2SCAN": {"cell_angstrom": [10.5, 10.5, 29.0], "elements": "O O O O Si O O Si O O O Si O O Si O O Si O O O O O O O O O O Si O Si O Si O O Si O Si O O O O Si O Si O O Si O O Si Si Si O O Si O O O O O Si Si O Si Si O Si Si Si O O O O O O O O O O Hf Hf Hf Hf Hf O Hf O O Hf Hf O O O O O O O O Hf O O O Hf Hf O Hf O O Hf Hf O Hf O O Hf O O O O O O Hf O O Hf Hf Hf O O Hf Hf Hf O Hf O O O O O O O O O O O Ce O O O Ce Ce O O O Ce O O Ce O Dy O O Dy O O Ce", "tags": "01000010101100001000110010110110011101110110101010101000111111100011011021212121222121112212122222112212122111122221211112211211211122221111122111111111111111111111111", "positions_angstrom": [[1.927, 1.31, 7.491], [0.783, 2.472, 16.144], [3.949, 4.829, 5.719], [0.362, 1.265, 5.37], [1.901, 1.433, 5.858], [4.692, 8.739, 5.235], [4.759, 7.226, 11.532], [2.369, 4.428, 5.849], [2.632, 10.51, 15.943], [0.579, 6.617, 7.293], [0.199, 7.731, 9.514], [4.708, 6.475, 10.07], [9.398, 4.539, 7.07], [5.057, 4.369, 7.92], [8.849, 8.543, 5.915], [2.846, 0.21, 5.343], [4.429, 6.034, 17.537], [0.757, 1.27, 8.607], [10.086, 7.746, 5.194], [2.122, 8.178, 5.714], [6.948, 0.692, 17.316], [6.801, 6.147, 12.977], [7.41, 8.107, 5.282], [7.438, 3.297, 8.296], [5.973, 5.452, 9.928], [5.612, 6.641, 6.529], [1.053, 6.355, 11.67], [9.05, 6.35, 11.024], [5.364, 5.053, 6.489], [9.027, 8.171, 13.038], [4.637, 1.194, 10.22], [6.166, 9.104, 7.353], [8.04, 3.655, 6.819], [1.39, 6.165, 14.25], [0.337, 5.11, 9.422], [9.732, 8.914, 8.946], [9.86, 1.13, 7.802], [9.598, 1.725, 13.657], [4.985, 2.708, 9.681], [0.808, 2.42, 9.689], [2.357, 2.89, 5.296], [7.861, 9.64, 14.937], [5.76, 5.068, 13.546], [6.804, 4.389, 6.008], [9.276, 9.204, 14.244], [1.598, 4.3, 7.305], [3.008, 1.147, 10.104], [5.981, 8.136, 6.046], [4.849, 1.026, 11.799], [1.528, 5.65, 5.095], [3.93, 0.807, 15.402], [9.491, 1.085, 6.215], [6.218, 3.859, 9.298], [8.904, 10.156, 5.764], [3.611, 9.394, 7.541], [0.962, 7.053, 5.776], [3.291, 5.715, 10.02], [8.472, 9.079, 9.933], [6.417, 3.568, 13.253], [0.45, 10.134, 9.132], [4.162, 5.154, 13.204], [9.686, 2.522, 16.542], [7.73, 3.406, 12.198], [8.875, 8.168, 7.489], [4.966, 9.235, 8.432], [0.256, 5.11, 7.808], [4.914, 7.796, 9.16], [10.534, 6.429, 10.41], [3.306, 9.262, 5.942], [4.885, 6.483, 16.054], [5.289, 10.492, 9.376], [8.444, 2.309, 5.995], [2.832, 6.147, 23.688], [0.894, 6.023, 17.53], [2.828, 0.898, 23.691], [7.953, 8.943, 18.082], [6.33, 8.587, 23.747], [9.764, 10.093, 20.064], [4.577, 0.937, 21.737], [7.484, 2.243, 19.294], [9.831, 4.776, 22.217], [4.581, 2.19, 23.321], [1.082, 7.439, 23.318], [5.763, 2.314, 17.817], [8.079, 7.44, 23.318], [2.005, 1.685, 18.738], [7.609, 5.572, 16.465], [9.89, 4.668, 20.066], [8.08, 0.94, 21.736], [1.081, 2.189, 23.319], [3.514, 1.87, 19.94], [2.831, 8.588, 23.75], [3.767, 7.286, 15.21], [1.082, 3.661, 21.93], [1.076, 0.938, 21.735], [2.831, 3.338, 23.748], [9.829, 6.144, 23.689], [8.078, 6.189, 21.734], [2.604, 3.148, 11.845], [1.029, 8.983, 19.636], [6.329, 6.146, 23.689], [9.831, 3.335, 23.742], [2.879, 10.023, 20.135], [2.833, 10.026, 22.222], [1.004, 5.904, 19.507], [6.33, 0.897, 23.691], [6.33, 4.776, 22.218], [9.144, 3.802, 17.354], [8.957, 2.244, 15.097], [8.2, 0.398, 19.013], [4.638, 5.536, 19.441], [8.08, 8.912, 21.931], [6.33, 10.026, 22.221], [9.831, 8.584, 23.742], [6.331, 3.338, 23.745], [8.132, 4.142, 19.199], [4.578, 6.187, 21.732], [8.067, 6.15, 18.385], [6.364, 7.29, 16.263], [10.108, 7.48, 19.777], [2.961, 4.476, 15.866], [4.58, 3.66, 21.931], [4.58, 7.438, 23.319], [2.357, 7.492, 19.424], [4.45, 1.952, 16.411], [8.081, 2.19, 23.319], [7.902, 7.688, 19.634], [6.558, 9.387, 16.476], [4.58, 8.91, 21.932], [2.756, 4.91, 20.098], [1.315, 0.806, 17.206], [4.73, 9.204, 19.412], [9.832, 10.026, 22.219], [1.084, 8.912, 21.932], [2.831, 4.775, 22.218], [8.08, 3.662, 21.93], [6.407, 4.806, 20.125], [7.143, 3.419, 10.721], [6.691, 4.041, 17.475], [5.795, 7.388, 19.632], [3.432, 1.595, 14.054], [9.831, 0.894, 23.691], [1.08, 6.187, 21.734], [4.495, 3.365, 19.072], [8.242, 1.817, 12.651], [4.806, 0.826, 19.017], [7.365, 7.821, 11.38], [9.047, 5.78, 15.301], [5.71, 5.234, 15.241], [9.655, 1.187, 17.564], [2.272, 3.787, 14.336], [2.973, 7.123, 12.735], [9.032, 4.16, 12.678], [4.855, 9.106, 17.533], [9.903, 0.114, 13.697], [1.482, 7.376, 16.143], [2.534, 9.278, 12.632], [6.573, 9.386, 12.306], [2.311, 0.842, 12.234], [6.614, 9.83, 20.08], [9.735, 6.079, 13.287], [0.563, 2.27, 13.26], [10.383, 8.523, 15.229], [6.346, 0.643, 13.293], [0.979, 9.387, 17.739], [5.234, -0.124, 15.063], [2.609, 3.644, 9.875]]}, "notes_on_the_results": {"known_limit": "Where our DFT code holds a lanthanide's 4f shell in the core, it uses pslibrary's PAW files with an added f projector. That projector was set by agreement with VASP, so a repeat in VASP isn't wholly independent. "}, "run_times": ["melt and quench of 2 cells with the learned potential PET-MAD, 64 runs (167 atoms): 2,269 to 6,037 s each on 4 vCPUs (AMD EPYC, Intel Xeon).", "r²SCAN relaxation in our DFT code, 127 runs (167 atoms): 453 to 4,989 s each on 16 vCPUs (AMD EPYC, Intel Xeon).", "HSE06 single point in our DFT code, 4 runs (167 atoms): 740 to 1,771 s each on 16 vCPUs (Intel Xeon).", "r²SCAN relaxation in our DFT code, with no result as it passed its time limit: 21,604 s on 16 vCPUs (Intel Xeon)."]}